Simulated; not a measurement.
{"formula": "Cs2AuCl5", "space_group": "I4mm", "property": "Bader charges", "method": {"name": "r²SCAN+rVV10, with Bader's analysis of the density", "program": "our DFT code", "known_error": "In our tests on over 100 crystals, our DFT code's and VASP's mean charges of an element differed by 0.01 e in the median, and by about 0.3 e at most, in perchlorates, where our DFT code's match a calculation with all the electrons."}, "notes": ["Sites are numbered by element in the order of the structure's list, and are given only where an element's atoms differ by 0.05 e or more.", "A Bader charge is not an oxidation state: in a salt it's usually smaller, and in an alloy it also counts how the atoms share the space.", "Our own script averages the atoms' charges, and gives any maximum of the density on a bond between two like atoms of a non-metal or metalloid to those atoms.", "The values leave out spin–orbit coupling."], "caution": "The crystal's structure or ground state is in some doubt; see the notes after the results.", "values": {"mean_charges_e": {"Cs": 0.88, "Au": 0.79, "Cl": -0.51}, "charges_of_unlike_sites_e": {"Cl1": -0.72, "Cl2": -0.46}, "mean_basin_volumes_Å3": {"Cs": 36.9, "Au": 20.4, "Cl": 30.1}}, "structure": {"cell": {"a": 7.099, "c": 10.301}, "sites": [["Cs", "4b", 0, 0.5, 0], ["Au", "2a", 0, 0, 0.241], ["Cl", "2a", 0, 0, 0.9583], ["Cl", "8c", 0.2309, 0.2309, 0.2541]], "relaxed_in": "r²SCAN+rVV10", "starting_structure": "a calculated one from the Alexandria database"}, "ground_state": {"method": "r²SCAN+rVV10", "program": "our DFT code", "energy_above_hull_meV_per_atom": 24, "magnetic_order": "none"}, "notes_on_the_results": {"notes": ["The basins leave out 6% of the cell, where the density is under 0.001 electrons per bohr³.", "The remaining notes are on the crystal's structure and ground state.", "In our tests on compounds of Rh, Ir, Pd, Pt or Au with oxygen or a halogen, so narrow a gap in r²SCAN+rVV10 was typically 45 to 65% narrower than HSE06's, which may itself be too wide."]}, "run_times": {"this_property": ["Our DFT code, r²SCAN+rVV10 single point with Bader charges (8 atoms, 144 k-points): 14 s on 4 vCPUs (AMD EPYC)."]}}